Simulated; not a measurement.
{"formula": "Ba2ScTcO6", "space_group": "C2/m", "property": "electric field gradients and quadrupole couplings", "method": {"name": "r²SCAN", "program": "dft", "known_error": "In our tests on 74 crystals, none a known magnet or with a U, 83 quadrupole couplings lay typically 10% from the measured ones, but small ones can be far off, and in four salts with nearly degenerate d orbitals Fe's Mössbauer splittings were mostly 1.6 to 3 times too large."}, "notes": ["The gradients are for atoms at rest. Vzz is the tensor's principal value of largest size. A coupling is the size of eQVzz/h, for the isotope's tabulated quadrupole moment Q (Stone, IAEA, INDC(NDS)-0833, 2021). A site's number counts its element's sites in the structure's order.", "The gradients are those of the magnetic state, whose order, uneven filling of the orbitals or slight distortion can give a site a gradient or an asymmetry that the structure's symmetry forbids. Where it makes a site's atoms differ, the largest is given. An NQR line leaves out the hyperfine field of that order, which would split it.", "The remaining notes are on the crystal's structure and ground state.", "Without a U, r²SCAN can turn an insulating oxide or halide with moments into a metal.", "r²SCAN can give a metal moments that are too large, or that the real one lacks, and can choose the wrong order."], "caution": "Some of these results are doubtful; see the notes after them.", "structure": {"cell": {"a": 10.145, "b": 5.848, "c": 10.19, "beta": 108.88}, "sites": [["Ba", "4i", 0.1291, 0, 0.387], ["Ba", "4i", 0.2822, 0, 0.8527], ["Sc", "4i", 0.405, 0, 0.2158], ["Tc", "2a", 0, 0, 0], ["Tc", "2d", 0, 0.5, 0.5], ["O", "4i", 0.2038, 0, 0.1082], ["O", "4i", 0.3855, 0, 0.6168], ["O", "8j", 0.0318, 0.2389, 0.8774], ["O", "8j", 0.1176, 0.2708, 0.6228]], "relaxed_in": "r²SCAN", "starting_structure": "a calculated one from the Alexandria database"}, "values": {"sites": {"Ba1": {"Vzz_1e21_V_per_m2": 0.93, "asymmetry": 0.11, "isotope": "137Ba", "quadrupole_coupling_size_MHz": 5.28, "highest_NQR_line_MHz": 2.65}, "Ba2": {"Vzz_1e21_V_per_m2": 3.07, "asymmetry": 0.3, "isotope": "137Ba", "quadrupole_coupling_size_MHz": 17.5, "highest_NQR_line_MHz": 8.9}, "Sc": {"Vzz_1e21_V_per_m2": 0.68, "asymmetry": 0.39, "Vzz_axis": "at 39° to its shortest bond (to O)", "isotope": "45Sc", "quadrupole_coupling_size_MHz": 3.6, "highest_NQR_line_MHz": 0.76}, "Tc1": {"Vzz_1e21_V_per_m2": -4.74, "asymmetry": 0.39, "isotope": "99Tc", "quadrupole_coupling_size_MHz": 14.8, "highest_NQR_line_MHz": 2.43}, "Tc2": {"Vzz_1e21_V_per_m2": 12.0, "asymmetry": 0.66, "isotope": "99Tc", "quadrupole_coupling_size_MHz": 37.5, "highest_NQR_line_MHz": 6.02}, "O1": {"Vzz_1e21_V_per_m2": 3.17, "asymmetry": 0.11, "isotope": "17O", "quadrupole_coupling_size_MHz": 1.96, "highest_NQR_line_MHz": 0.587}, "O2": {"Vzz_1e21_V_per_m2": 1.26, "asymmetry": 0.73, "isotope": "17O", "quadrupole_coupling_size_MHz": 0.779, "highest_NQR_line_MHz": 0.216}, "O3": {"Vzz_1e21_V_per_m2": 2.6, "asymmetry": 0.91, "isotope": "17O", "quadrupole_coupling_size_MHz": 1.61, "highest_NQR_line_MHz": 0.432}, "O4": {"Vzz_1e21_V_per_m2": -2.97, "asymmetry": 0.96, "isotope": "17O", "quadrupole_coupling_size_MHz": 1.84, "highest_NQR_line_MHz": 0.49}}}, "ground_state": {"method": "r²SCAN", "program": "dft", "energy_above_hull_meV_per_atom": 20, "magnetic_order": "antiferromagnetic", "kind_of_order_is_decided_in_this_method": false}, "notes_on_the_results": {"notes": ["At Ba1, Ba2, Tc1, Tc2, O1, O2, O3 and O4, a coarser mesh of k-points may change the gradient by up to a quarter, or by 0.04 × 10²¹ V/m² where it is small.", "Where the asymmetry is near 1, Vzz's sign and axis say little.", "The remaining notes are on the crystal's structure and ground state.", "The crystal's relaxation began in space group R-3m with 20 atoms in the primitive cell, and didn't keep that symmetry.", "The magnetic order is undecided, since the lowest states are too close to rank with confidence.", "Against the structure on which the magnetic orders were first compared, the lowest one's relaxation shifts atoms by up to 0.12 Å."]}, "run_times": {"this_property": ["r²SCAN single point with electric field gradients, 2 runs (40 atoms, spin-polarised): 2.5 min (96 k-points) and 4.8 min (200 k-points) on 16 vCPUs (Intel Xeon)."]}}